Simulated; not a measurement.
{"formula": "Cs2TlRh3F12", "space_group": "R-3m", "property": "spin–orbit splittings at the band edges", "method": {"name": "r²SCAN with spin–orbit coupling", "program": "dft", "known_error": "In our tests on 11 semiconductors with no atom heavier than tellurium, r²SCAN's split-off energies were typically 5% under the measured ones (in Carrier and Wei, arXiv:cond-mat/0403409), while its gaps are usually too narrow, and its spin splittings have had only one test against measurement (Sakano et al., arXiv:1205.3005)."}, "notes": ["The bands, and so the gap, were made self-consistent with spin–orbit coupling, with no atom moved.", "The crystal has an inversion, which with time reversal keeps every level twofold, so no band's spins are split.", "Coordinates of k are in the reciprocal axes of the conventional cell.", "The remaining notes are on the crystal's structure and ground state.", "In our tests on compounds of Rh, Ir, Pd, Pt or Au with oxygen or a halogen, the gap in r²SCAN was typically 30 to 50% narrower than HSE06's, which may itself be too wide."], "values": {"r²SCAN_gap_without_the_coupling_eV": 1.3, "r²SCAN_gap_with_the_coupling_eV": 1.23, "valence_top_at": "Γ", "conduction_bottom_at": "zone-boundary point k = (0, 0, 1.5)", "valence_spin_splitting_meV": 0, "valence_spin_splitting_coefficient_α_eV_Å": 0, "conduction_spin_splitting_meV": 0, "conduction_spin_splitting_coefficient_α_eV_Å": 0}, "structure": {"cell": {"a": 7.393, "c": 19.586}, "sites": [["Cs", "6c", 0, 0, 0.3819], ["Tl", "3a", 0, 0, 0], ["Rh", "9d", 0.5, 0, 0.5], ["F", "18h", 0.1354, 0.8646, 0.1501], ["F", "18h", 0.1439, 0.8561, 0.7343]], "relaxed_in": "r²SCAN", "starting_structure": "a calculated one from the Alexandria database"}, "ground_state": {"method": "r²SCAN", "program": "dft", "energy_above_hull_meV_per_atom": 0, "magnetic_order": "none"}, "notes_on_the_results": {"notes": ["Without the coupling, the valence edge at Γ has three levels within 167 meV. With it, the second pair of levels there lies 112 meV lower than the first, and the third 241 meV lower. The closest fit to one threefold level has a split-off energy of 148 meV. That doesn't count as a value, since without the coupling another level lies 450 meV lower, and the coupling here may be strong enough to mingle the two.", "Without the coupling, the conduction edge isn't a threefold level that lies clear of the other bands, so it gets no split-off energy."]}, "run_times": {"this_property": ["r²SCAN+SOC single point with band energies (18 atoms, 3×3×3 k-mesh, with a search for the band edges over many further k-points): 9 s on 16 vCPUs (AMD EPYC)."]}}